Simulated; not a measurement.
{"formula": "BaIrAs2", "space_group": "Cmcm", "property": "relaxed structure and formation energy", "method": {"name": "r²SCAN", "program": "dft", "known_error": "On compounds other than oxides and halides in our tests, it missed measured formation enthalpies by 0.06 eV per atom and volumes by 1.6% on average. Its competing phases and elements may have used any of our builds. Put on one zero, their energies agreed within 0.13 meV per atom in nine of ten, but about one magnetic run in fifty ended in another state."}, "notes": ["A learned potential took the relaxation's first steps, and DFT finished it. No distortion of lower symmetry was looked for, except any that an order of spins or orbitals brings, so the crystal may be unstable against one.", "The values with spin–orbit coupling rest on a further run, with no atom moved. All the others leave it out.", "The hull is built from a list of measured and predicted phases of these elements, in the same method. Most of those were relaxed by a learned potential and then loosely by DFT, which in a few left the potential's cell as it was.", "In our tests the cohesive energies of 22 transition metals missed by 0.4 eV per atom on average, and a compound carries its elements' errors in proportion.", "The states at the Fermi level are averaged over about 0.1 eV.", "A label such as As1 counts that element's sites, in the structure's order.", "The formation energy is relative to bcc Ba, fcc Ir and black As (not its usual form).", "Our list of phases has no other structure of this formula, so none was compared."], "structure": {"cell": {"a": 4.655, "b": 17.288, "c": 4.567}, "sites": [["Ba", "4c", 0, 0.1032, 0.25], ["Ir", "4c", 0, 0.309, 0.25], ["As", "4c", 0, 0.4506, 0.25], ["As", "4c", 0, 0.751, 0.25]], "relaxed_in": "r²SCAN", "before_relaxation": {"source": "a calculated one from the Open Quantum Materials Database", "space_group": "Cmcm", "cell": {"a": 4.674, "b": 17.405, "c": 4.594}, "sites": [["Ba", "4c", 0, 0.1041, 0.25], ["Ir", "4c", 0, 0.3109, 0.25], ["As", "4c", 0, 0.4526, 0.25], ["As", "4c", 0, 0.7504, 0.25]]}}, "values": {"formation_energy_eV_per_atom": -0.84, "energy_above_hull_meV_per_atom": 46, "cohesive_energy_eV_per_atom": 4.57, "band_gap_eV": 0.0, "states_at_fermi_level_per_eV_per_atom": 0.35, "unenhanced_sommerfeld_coefficient_mJ_per_K2_per_mol_of_atoms": 0.82, "density_g_per_cm3": 8.66, "volume_Å3_per_atom": 22.97, "magnetic_order": "none", "formation_energy_with_spin_orbit_eV_per_atom": -0.834, "band_gap_with_spin_orbit_eV": 0.0, "states_at_fermi_level_with_spin_orbit_per_eV_per_atom": 0.35, "dimensions_of_bonding": 3, "is_polar": false, "nearest_neighbours_Å": {"Ir–As": 2.45, "Ba–As": 3.39}, "neighbours": {"Ba": "10 As at 3.39 to 3.52 Å", "Ir": "5 As (1 at 2.45, 2 at 2.51 and 2 at 2.53 Å) [IrAs₅ square pyramid]", "As1": "1 Ir at 2.45 Å, 2 As at 2.85 Å and 6 Ba (4 at 3.39 and 2 at 3.52 Å)", "As2": "4 Ir (2 at 2.51 and 2 at 2.53 Å) and 4 Ba (2 at 3.40 and 2 at 3.46 Å)"}, "shortest_distances_of_other_pairs_Å": {"Ba–Ir": 3.56, "Ir–Ir": 3.85}, "lowest_mixture_of_other_formulas": [{"formula": "BaIr2As2", "space_group": "I4/mmm", "share_of_atoms": 0.417, "formation_energy_eV_per_atom": -0.754, "structure_is_by_analogy": true}, {"formula": "BaAs", "space_group": "P-62m", "share_of_atoms": 0.333, "formation_energy_eV_per_atom": -1.3, "structure_is_by_analogy": true}, {"formula": "IrAs2", "space_group": "P2_1/c", "share_of_atoms": 0.25, "formation_energy_eV_per_atom": -0.555, "structure_is_from": "the Materials Project"}], "energy_above_that_mixture_meV_per_atom": 46}, "notes_on_the_results": {"notes": ["Through its 10 As, Ba shares faces with 6 Ba and 5 Ir, edges with 8 Ba, and corners with 4 Ba and 6 Ir. Through its 5 As, Ir shares faces with 5 Ba, edges with 4 Ir, and corners with 6 Ba and 4 Ir (Ir–As–Ir 131 to 133°).", "The relaxed crystal is itself among the listed phases, one from OQMD.", "No lower state came from starting with parallel or opposed spins."]}, "run_times": {"relaxation_and_ground_state": ["The learned potential PET-MAD, first guess at the structure, which DFT may not use (8 atoms): 11 s on 4 vCPUs (AMD EPYC).", "r²SCAN single point, 8 runs (8 atoms): from 10 s (196 k-points, light settings) to 22 s (160 k-points, spin-polarised, light settings) on 4 vCPUs (AMD EPYC), summing to 2.0 min.", "r²SCAN single point, 4 runs (16 atoms, spin-polarised, light settings): from 11 s (80 k-points) to 20 s (98 k-points) on 16 vCPUs (AMD EPYC), summing to 56 s.", "r²SCAN relaxation, 2 runs (8 atoms, 5 steps): 10 s (224 k-points) and 17 s (512 k-points) on 16 vCPUs (AMD EPYC).", "r²SCAN single point with band energies (8 atoms, 280 k-points, bands at 220 k-points): 14 s on 16 vCPUs (AMD EPYC).", "r²SCAN single point with density of states (8 atoms, 100 k-points, 800-point k-mesh for the density of states): 21 s on 4 vCPUs (AMD EPYC).", "r²SCAN+SOC single point with density of states (8 atoms, 100 k-points, 800-point k-mesh for the density of states): 25 s on 16 vCPUs (AMD EPYC).", "Together these used 43 vCPU-minutes."]}}